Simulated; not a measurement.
{"formula": "Y6MoO12", "space_group": "R-3", "property": "point defect", "of": {"defect": "interstitial H"}, "method": {"name": "HSE06 supercell at one k-point, with the atoms relaxed from where r²SCAN left them after a search in PBEsol, and corrected for its size, with r²SCAN's changes of energy in a larger supercell of 152 atoms", "program": "VASP 6.6.1, with our DFT code for the band gap and the permittivities, and pydefect 0.10.1 for the correction", "known_error": "This sort of defect wasn't checked systematically, but donors' levels deeper than 0.1 eV were 0.3 eV from measured ones on average, and anion vacancies' 0.5 eV; those tests had no larger supercell and no relaxation in the hybrid."}, "notes": ["Charges from +1 to −1 were calculated, in a supercell of 76 atoms whose images lie 9.8 Å apart. There, at one mean-value k-point, away from Γ, VASP relaxed 20 defect structures with PBEsol, and then, with r²SCAN, the best at each charge that the defect held. A relaxation stops, often at its first step in the second functional, once it is predicted to gain under 4 meV more in the first or 8 meV in the second, and that gain is counted. One that runs out of steps may have up to 50 meV left. The size correction (after Kumagai and Oba) uses a static permittivity of 18 to 32 by axis.", "Only its likeliest places were calculated, so a lower one may have been missed. Only the nearest neighbours are listed, so longer bonds may be left out.", "In such a compound of Mo, HSE06's gap may be too wide as well as too narrow, and the levels' depths err with it.", "The remaining notes are on the crystal's structure and ground state.", "The gap in r²SCAN is typically 20 to 30% too narrow, by our tests."], "values": {"host_band_gap_eV": 3.85, "stable_charges": [1, 0], "further_charges_may_be_stable": true, "transition_levels": [{"charges": "+1/0", "above_valence_band_eV": 2.92, "below_conduction_band_eV": 0.93}], "capture_of_a_carrier": {"charge_before": 0, "captures": "hole", "zero_phonon_line_eV": 2.92, "relaxation_energy_eV": 1.1, "mean_phonon_energy_meV": 75, "huang_rhys_factor": 14.7, "classical_barrier_to_nonradiative_capture_eV": 0.75, "emission_peak_if_radiative_eV": 1.82, "emission_width_at_300_K_eV": 0.72}}, "structure": {"cell": {"a": 9.75, "c": 9.326}, "sites": [["Y", "18f", 0.0424, 0.2551, 0.6439], ["Mo", "3a", 0, 0, 0], ["O", "18f", 0.032, 0.2235, 0.4003], ["O", "18f", 0.038, 0.1828, 0.8879]], "relaxed_in": "r²SCAN", "starting_structure": "a calculated one from the Materials Cloud three-dimensional crystals database, as copied in the data set Massive Atomic Diversity"}, "ground_state": {"method": "r²SCAN", "program": "our DFT code", "energy_above_hull_meV_per_atom": 0, "magnetic_order": "none"}, "notes_on_the_results": {"notes": ["VASP then relaxed the perfect cell and four of the defect's structures in HSE06, on the same lattice. The perfect cell's atoms moved by up to 0.02 Å, which gained 0.09 eV, and the defect's structures were given the same moves beforehand. The valence-band top is the perfect cell's highest level, moved by r²SCAN's step from its k-point to the true top. The gap of 3.85 eV is HSE06's by our DFT code on r²SCAN's structure, plus the 0.21 eV by which relaxing widened it at the cell's k-point.", "With r²SCAN, VASP also relaxed the states that are stable or nearly so in a larger supercell, of 152 atoms whose images lie 12.9 Å apart, and corrected them likewise. That changed their energies by −0.02 eV at +1 and −0.01 eV at 0. HSE06 wasn't run in that cell, and its energies at those charges are given the same changes.", "As the Fermi level rises through the gap, the defect's charge goes from +1 to 0. (+1/0) lies 2.92 eV above the valence-band top and 0.93 eV below the conduction-band bottom. No negative state was found to be stable in the gap (but no starting structure put a second electron into the first one's distortion).", "Counting from the valence-band top, the study from r²SCAN's energies, in HSE06's gap of 3.64 eV on r²SCAN's structure, has (+1/0) at 2.60 eV. That study's energy at a charge of 0 isn't plain r²SCAN's, whose self-interaction tends to spread a carrier. The trapped electron's energy is taken from its orbital, as calculated in the same structure without that carrier.", "At a charge of +1, it has 1 O at 0.98 Å. At a charge of 0, with one unpaired electron and 84% of the atoms' spin on one Mo, it has 1 O at 0.98 Å.", "At a charge of −1 it can rearrange, but the best such structure that was found misses being stable by 0.79 eV where it comes nearest: it has 3 Y at 2.11 Å and 3 O at 2.39 Å.", "The defect's own relaxation in HSE06 gained 0.01 eV at +1, 0.02 eV at 0 and 0.01 eV at −1. With self-interaction taken out, the study in r²SCAN traps an electron 1.04 eV from the conduction-band bottom, at a charge of 0. Methods can differ by half an eV or more on such a carrier, even on one structure.", "From H₂ gas at 1000 K and 1 bar, whatever else that would form, H⁺ costs −2.26 eV with the Fermi level at the valence-band top.", "At a charge of 0 the defect can capture a hole from the valence-band top, which frees 2.92 eV. The atoms then move, by 1.9 amu^½ Å in mass-weighted distance, and give 1.10 eV to phonons, so the emission peaks at 1.82 eV. Of that relaxation, 0.32 eV is the correction for the cell's size, mostly for the ions' polarisation beyond it. The motion and its forces are only those within the cell. By the forces that set off that motion, the phonons' mean energy is 75 meV, and so the Huang–Rhys factor is 15. That makes the band 0.68 eV wide at half its height in the cold, and 0.72 eV at 300 K. The two states' parabolas cross 0.75 eV up, which is the classical barrier to capture without light. Any error in HSE06's gap passes into these energies. Stiff modes rule the phonons' mean energy, so the Huang–Rhys factor is a lower bound. In our one test, HSE06 put the emission of C in GaN 0.6 eV too low."]}, "run_times": {"this_property": ["Our DFT code, r²SCAN single point (19 atoms, 54 k-points): 7 s on 4 vCPUs (Intel Xeon 6975P-C).", "Our DFT code, HSE06 single point with band energies (19 atoms, 54 k-points, bands at 5 k-points): 1.8 min on 16 vCPUs (AMD EPYC).", "Our DFT code, r²SCAN single point with band energies (19 atoms, 100 k-points, bands at 4 k-points): 10 s on 4 vCPUs (Intel Xeon Platinum 8488C).", "Our DFT code, r²SCAN DFPT Γ-point phonons, permittivity and Born charges with their ground state (19 atoms, 81 k-points, further k-points of its own for the field's response): 40 s on 16 vCPUs (AMD EPYC).", "pydefect, finite-size charge corrections, 30 runs: 2 to 4 s each on 4 vCPUs (AMD EPYC), summing to 83 s.", "Its runs, timed or not, include those on the perfect crystal, and the semilocal search for the defect's structures."]}}